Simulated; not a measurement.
{"material": "amorphous SiO₂/largely crystalline HfO₂ with an oxide layer of 50% Ba and 50% W", "family": "dipole layers between amorphous silica and largely crystalline hafnia", "design": {"dopant": "Ba", "codopant": "W", "share": 50}, "added_cations_1e14_per_cm2": {"Ba": 3.63, "W": 3.63}, "method": "Learned potentials made this structure. NEP89 quenched the two films, and PET-MAD relaxed them, and then, with every mass set to 25 u, melted the middle of the stack at 5000 K, held it at 3200 K for 4.5 ps, cooled it to 1400 K in 9 ps and then to 100 K, and relaxed it. r²SCAN at 500 eV (PAW, Γ point, dipole correction) then relaxed it for up to 12 steps, towards 0.12 eV/Å. Atoms tagged 0 stayed where the potentials put them, and those tagged 2 moved as one body. The undoped stacks' and crystalline oxides' values were calculated beforehand in the DFT code, with the same PAW files. A threshold shift is the vacuum step of a blank, which is the same stack with a layer of HfO₂, less this stack's.", "check_against_measurements": "This method missed its check: for six elements, differences between mean shifts were 0.32 V off, where 0.25 was allowed and predicting no change gives 0.44. That supports a large change's direction, and not its size. The other quantities are unchecked. No measured shift was compared for Ba. No measured shift was compared for W.", "limits": "There is no silicon channel, gate metal or fixed charge, and the layer was put at the interface by hand. The potentials have no explicit long-range electrostatics. PET-MAD's energies favour large dipoles more than r²SCAN's do, so it probably exaggerates differences between layers. The slab's free faces can set its gap. The melt's height is fixed by an assumed volume for each oxide, which the added thickness mostly repeats.", "note": "This is one small glass. Its step scatters from glass to glass by 0.6 to 1.2 V, depending on the layer, so only the mean of many is a prediction. A state's shares are as the DFT code divides it among the atoms, and another division would give other shares.", "zero_of_the_shifts": "The blank only adds HfO₂ to HfO₂, which should shift nothing, yet its vacuum step lies 0.26 ± 0.05 V from that of the stack with no layer, for an unknown cause. So the zero of these shifts is unsure by about that much, and those from the blank were mostly more negative than the measured ones.", "threshold_shift_of_all_cells_V": {"mean": -0.804, "standard_error": 0.086, "cells": 128, "mean_from_the_stack_with_no_layer": -0.54}, "r2SCAN": {"vacuum_step_hafnia_less_silica_eV": -0.789, "slab_gap_eV": 3.691, "highest_filled_state_shares": {"Si": 0.0, "O": 0.96, "Hf": 0.03, "W": 0.01, "Ba": 0.0}, "lowest_empty_state_shares": {"Si": 0.0, "O": 0.4, "Hf": 0.09, "W": 0.51, "Ba": 0.01}, "threshold_shift_V": -0.811, "largest_force_left_eV_per_angstrom": 0.094, "dopants": {"Ba": {"effective_coordination_number": 5.76, "oxygen_bond_angstrom": 2.726, "share_of_its_oxygens_on_Si": 0.36, "share_of_its_oxygens_on_Hf": 0.36}, "W": {"effective_coordination_number": 4.38, "oxygen_bond_angstrom": 1.819, "share_of_its_oxygens_on_Si": 0.0, "share_of_its_oxygens_on_Hf": 0.63}}, "Si_O_Si_bridges": 46, "oxygens_on_one_Si": 4, "O_O_bonds": 0}, "structure_from_the_learned_potentials": {"cell_angstrom": [10.5, 10.5, 30.0], "elements": "Si Si Si Si O Si O O O O O O O O Si O Si O O O O Si Si O Si O Si Si O Si O Si O O Si O O Si Si O Si O O O Si O Si O O O O O O O O Si O O O Si O O O O O O Si O O O Si O O O O Hf Hf Hf O O Hf O Hf O Hf O O Hf O O Hf Hf O O Hf Hf O O Hf Hf O O O O Hf O O Hf O Hf O O Hf O O O O O O O Hf O O O O Hf Hf O O O O O Hf Hf O O O O O O O O Hf Hf O O W O O O O W O Ba Ba O Ba Ba W O O O O O O W O O", "tags": "101101010100101010011001100100000010100100011100110111110010110101011110122222222111122111122121111111221112212121212212111211212211122212122222111111111111111111111111", "positions_angstrom": [[1.188, 9.468, 13.819], [0.029, 0.477, 6.141], [5.453, 1.009, 10.92], [1.33, 1.092, 9.728], [0.359, 4.674, 5.502], [9.566, 2.696, 10.85], [9.82, 3.483, 7.524], [9.166, 1.291, 11.613], [0.684, 6.24, 7.711], [2.243, 8.605, 14.697], [0.181, 1.954, 5.489], [3.672, 9.9, 7.793], [10.176, 7.691, 9.954], [10.15, 7.222, 5.512], [4.686, 3.762, 9.482], [7.643, 7.976, 5.59], [10.271, 6.277, 9.05], [6.54, 6.491, 7.388], [8.519, 3.264, 5.221], [5.135, 10.478, 9.761], [0.964, 8.646, 12.331], [5.299, 6.483, 8.4], [2.772, 0.63, 7.191], [4.331, 5.029, 12.708], [8.318, 10.455, 11.109], [7.267, 3.893, 7.443], [9.726, 9.904, 8.662], [3.143, 4.222, 12.044], [4.418, 3.445, 7.892], [9.18, 8.419, 6.017], [9.658, 9.838, 5.341], [4.358, 3.107, 6.322], [4.987, 6.878, 5.31], [2.139, 1.494, 8.42], [0.256, 5.178, 11.718], [1.559, 10.446, 6.349], [2.049, 0.333, 13.429], [0.732, 6.16, 6.081], [6.57, 6.749, 5.8], [5.266, 7.977, 9.01], [3.713, 6.039, 5.972], [9.44, 8.628, 7.636], [3.912, 6.239, 7.576], [5.494, 2.522, 10.266], [4.206, 9.232, 9.226], [9.528, 0.43, 19.109], [8.556, 4.02, 8.398], [9.779, 0.637, 7.585], [6.855, 0.432, 11.604], [9.964, 6.522, 12.23], [2.232, 6.563, 5.58], [0.383, 2.352, 10.028], [5.439, 5.236, 9.473], [8.908, 9.108, 11.833], [8.435, 3.198, 9.802], [10.149, 8.03, 11.584], [7.074, 5.351, 5.15], [8.817, 5.601, 8.721], [9.878, 3.818, 11.995], [9.993, 3.36, 5.912], [0.458, 5.266, 10.114], [4.493, 0.89, 12.249], [3.708, 4.437, 5.624], [0.522, 10.171, 9.594], [3.584, 1.677, 6.233], [1.768, 5.139, 12.285], [7.146, 3.866, 5.818], [3.357, 3.953, 10.425], [3.198, 8.724, 10.325], [8.391, 10.18, 9.54], [2.895, 1.223, 12.395], [5.812, 2.971, 5.588], [0.674, 2.866, 20.871], [0.766, 6.707, 24.797], [7.769, 6.707, 24.79], [4.269, 0.088, 23.32], [6.018, 2.752, 24.42], [7.768, 0.09, 23.321], [6.018, 4.223, 23.027], [9.521, 6.752, 22.834], [9.518, 2.752, 24.427], [4.325, 0.908, 21.087], [2.626, 8.498, 16.839], [7.896, 2.827, 21.014], [0.866, 9.557, 19.211], [6.02, 6.751, 22.834], [9.519, 4.223, 23.036], [4.322, 4.71, 19.217], [2.53, 8.373, 18.911], [9.708, 5.476, 19.321], [7.879, 9.501, 19.091], [7.769, 5.338, 23.317], [7.764, 3.9, 24.847], [9.358, 2.898, 18.925], [0.769, 5.34, 23.323], [7.895, 4.37, 19.535], [4.449, 2.348, 17.292], [10.256, 5.118, 15.263], [1.012, 4.408, 19.615], [2.424, 1.586, 20.663], [0.852, 9.33, 17.195], [2.821, 2.788, 12.772], [2.515, 1.503, 22.838], [2.517, 9.476, 23.036], [9.555, 1.669, 20.767], [0.695, 0.308, 21.209], [0.779, 8.147, 20.802], [0.766, 0.09, 23.323], [6.02, 1.5, 22.837], [5.79, 7.25, 20.884], [2.515, 6.754, 22.839], [7.596, 8.156, 20.586], [4.268, 5.339, 23.318], [6.248, 0.56, 18.774], [4.27, 6.705, 24.793], [9.528, 8.322, 18.984], [9.518, 9.474, 23.031], [4.269, 3.898, 24.846], [5.898, 3.445, 19.665], [6.019, 9.472, 23.03], [6.166, 1.665, 20.694], [7.711, 0.278, 21.004], [7.762, 5.632, 21.117], [0.768, 1.458, 24.798], [1.098, 3.97, 17.594], [9.542, 6.994, 20.65], [2.518, 2.752, 24.423], [10.186, 1.868, 16.197], [7.767, 9.149, 24.848], [0.765, 9.15, 24.848], [0.812, 5.666, 21.236], [7.282, 5.508, 18.06], [2.588, 7.192, 20.68], [2.517, 8.002, 24.424], [4.269, 9.147, 24.847], [0.769, 3.9, 24.85], [2.032, 0.652, 19.038], [7.769, 1.457, 24.797], [4.326, 5.605, 21.192], [4.268, 1.456, 24.792], [2.518, 4.225, 23.034], [9.518, 1.503, 22.84], [6.019, 8.001, 24.42], [9.517, 8.001, 24.42], [7.62, 2.507, 16.906], [6.915, 8.236, 17.75], [9.039, 1.629, 17.474], [6.694, 6.308, 15.59], [1.604, 6.672, 16.615], [5.226, 6.623, 19.114], [8.369, 10.436, 17.039], [5.26, 0.833, 17.141], [4.217, 8.33, 21.128], [3.616, 7.575, 12.447], [9.43, 7.748, 16.295], [5.994, 0.899, 15.53], [8.5, 0.924, 14.367], [5.105, 3.918, 15.058], [5.964, 6.666, 17.166], [2.496, 5.754, 19.236], [2.557, 4.338, 15.096], [4.464, 7.552, 16.57], [3.956, 10.148, 16.978], [2.932, 3.323, 19.79], [4.798, 5.058, 17.27], [1.279, 4.97, 16.112], [10.231, 9.666, 14.416], [2.341, 0.933, 10.931]]}, "structure_after_r2SCAN": {"cell_angstrom": [10.5, 10.5, 30.0], "elements": "Si Si Si Si O Si O O O O O O O O Si O Si O O O O Si Si O Si O Si Si O Si O Si O O Si O O Si Si O Si O O O Si O Si O O O O O O O O Si O O O Si O O O O O O Si O O O Si O O O O Hf Hf Hf O O Hf O Hf O Hf O O Hf O O Hf Hf O O Hf Hf O O Hf Hf O O O O Hf O O Hf O Hf O O Hf O O O O O O O Hf O O O O Hf Hf O O O O O Hf Hf O O O O O O O O Hf Hf O O W O O O O W O Ba Ba O Ba Ba W O O O O O O W O O", "tags": "101101010100101010011001100100000010100100011100110111110010110101011110122222222111122111122121111111221112212121212212111211212211122212122222111111111111111111111111", "positions_angstrom": [[1.127, 9.549, 13.743], [0.029, 0.477, 6.141], [5.411, 1.018, 10.928], [1.333, 1.106, 9.734], [0.359, 4.674, 5.502], [9.572, 2.712, 10.852], [9.82, 3.483, 7.524], [9.158, 1.299, 11.586], [0.684, 6.24, 7.711], [2.224, 8.726, 14.595], [0.181, 1.954, 5.489], [3.672, 9.9, 7.793], [10.154, 7.716, 9.925], [10.15, 7.222, 5.512], [4.665, 3.773, 9.479], [7.643, 7.976, 5.59], [10.266, 6.288, 9.047], [6.54, 6.491, 7.388], [8.519, 3.264, 5.221], [5.091, 10.462, 9.795], [0.923, 8.709, 12.271], [5.299, 6.483, 8.4], [2.772, 0.63, 7.191], [4.35, 5.081, 12.609], [8.294, 10.476, 11.079], [7.267, 3.893, 7.443], [9.726, 9.904, 8.662], [3.131, 4.273, 12.006], [4.418, 3.445, 7.892], [9.18, 8.419, 6.017], [9.658, 9.838, 5.341], [4.358, 3.107, 6.322], [4.987, 6.878, 5.31], [2.139, 1.494, 8.42], [0.238, 5.212, 11.717], [1.559, 10.446, 6.349], [1.931, 0.452, 13.381], [0.732, 6.16, 6.081], [6.57, 6.749, 5.8], [5.256, 7.978, 9.004], [3.713, 6.039, 5.972], [9.44, 8.628, 7.636], [3.912, 6.239, 7.576], [5.455, 2.528, 10.269], [4.181, 9.217, 9.228], [9.503, 0.838, 18.935], [8.556, 4.02, 8.398], [9.779, 0.637, 7.585], [6.838, 0.468, 11.58], [9.941, 6.557, 12.206], [2.232, 6.563, 5.58], [0.397, 2.372, 10.042], [5.446, 5.23, 9.46], [8.855, 9.115, 11.797], [8.436, 3.196, 9.798], [10.115, 8.056, 11.554], [7.074, 5.351, 5.15], [8.817, 5.601, 8.721], [9.867, 3.843, 11.99], [9.993, 3.36, 5.912], [0.444, 5.284, 10.113], [4.469, 0.915, 12.27], [3.708, 4.437, 5.624], [0.51, 10.193, 9.603], [3.584, 1.677, 6.233], [1.76, 5.187, 12.26], [7.146, 3.866, 5.818], [3.319, 3.98, 10.385], [3.14, 8.699, 10.286], [8.376, 10.2, 9.511], [2.872, 1.284, 12.385], [5.812, 2.971, 5.588], [0.655, 3.272, 20.706], [0.757, 7.125, 24.652], [7.76, 7.125, 24.645], [4.26, 0.506, 23.174], [6.009, 3.171, 24.275], [7.759, 0.508, 23.176], [6.009, 4.641, 22.882], [9.512, 7.17, 22.689], [9.508, 3.17, 24.282], [4.318, 1.323, 20.948], [2.593, 8.821, 16.747], [7.893, 3.24, 20.874], [0.853, 9.961, 19.078], [6.011, 7.169, 22.689], [9.51, 4.642, 22.891], [4.317, 5.103, 19.093], [2.503, 8.747, 18.786], [9.712, 5.882, 19.163], [7.857, 9.888, 18.96], [7.76, 5.756, 23.172], [7.755, 4.318, 24.702], [9.32, 3.29, 18.746], [0.76, 5.758, 23.178], [7.894, 4.771, 19.389], [4.415, 2.664, 17.102], [10.354, 5.431, 15.065], [1.014, 4.801, 19.46], [2.415, 1.989, 20.517], [0.844, 9.699, 17.057], [2.805, 2.851, 12.743], [2.506, 1.922, 22.692], [2.508, 9.894, 22.891], [9.54, 2.07, 20.62], [0.672, 0.717, 21.048], [0.764, 8.554, 20.676], [0.757, 0.508, 23.178], [6.011, 1.918, 22.692], [5.772, 7.656, 20.746], [2.506, 7.173, 22.694], [7.571, 8.566, 20.45], [4.259, 5.757, 23.173], [6.222, 0.923, 18.647], [4.261, 7.123, 24.648], [9.512, 8.723, 18.866], [9.508, 9.893, 22.886], [4.26, 4.316, 24.7], [5.888, 3.843, 19.528], [6.01, 9.891, 22.885], [6.16, 2.071, 20.557], [7.712, 0.694, 20.86], [7.765, 6.043, 20.958], [0.759, 1.876, 24.653], [1.103, 4.278, 17.44], [9.539, 7.39, 20.514], [2.509, 3.17, 24.278], [10.003, 2.273, 15.978], [7.758, 9.567, 24.702], [0.756, 9.568, 24.703], [0.806, 6.067, 21.082], [7.306, 5.88, 17.879], [2.567, 7.578, 20.551], [2.508, 8.421, 24.279], [4.26, 9.565, 24.702], [0.76, 4.318, 24.705], [2.057, 1.032, 18.899], [7.76, 1.876, 24.651], [4.316, 6.01, 21.047], [4.258, 1.874, 24.647], [2.509, 4.643, 22.889], [9.509, 1.922, 22.695], [6.01, 8.419, 24.275], [9.508, 8.42, 24.275], [7.449, 2.848, 16.84], [6.9, 8.608, 17.611], [8.936, 2.022, 17.322], [6.686, 6.694, 15.44], [1.562, 6.983, 16.59], [5.256, 6.993, 18.972], [8.319, 10.806, 16.904], [5.233, 1.15, 17.007], [4.196, 8.725, 20.97], [3.548, 7.583, 12.471], [9.411, 7.91, 16.294], [5.957, 1.166, 15.388], [8.402, 0.926, 14.3], [5.261, 4.194, 15.01], [5.95, 7.038, 17.025], [2.494, 6.144, 19.092], [2.692, 4.783, 14.991], [4.442, 7.895, 16.438], [3.933, 10.462, 16.874], [2.924, 3.714, 19.636], [4.817, 5.417, 17.144], [1.341, 5.302, 15.982], [10.167, 9.7, 14.345], [2.382, 0.959, 10.903]]}, "run_times": ["melt and quench of 2 cells with the learned potential PET-MAD, 64 runs (168 atoms): 2,217 to 6,016 s each on 4 vCPUs (AMD EPYC, Intel Xeon).", "r²SCAN relaxation, 128 runs (168 atoms): 144 to 1,282 s each on 16 vCPUs (AMD EPYC, Intel Xeon).", "HSE06 single point, 4 runs (168 atoms): 447 to 1,241 s each on 16 vCPUs (AMD EPYC, Intel Xeon)."]}